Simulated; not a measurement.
{"formula": "Rb2KBi2", "space_group": "C2/c", "property": "Bader charges", "method": {"name": "r²SCAN+rVV10, with Bader's analysis of the density", "program": "our DFT code", "known_error": "In our tests on over 100 crystals, our DFT code's and VASP's mean charges of an element differed by 0.01 e in the median, and by about 0.3 e at most, in perchlorates, where our DFT code's match a calculation with all the electrons."}, "notes": ["A Bader charge is not an oxidation state: in a salt it's usually smaller, and in an alloy it also counts how the atoms share the space.", "Our own script averages the atoms' charges, and gives any maximum of the density on a bond between two like atoms of a non-metal or metalloid to those atoms.", "Electrons between the atoms, as in an electride, count as an atom's unless the density has a maximum there.", "The values leave out spin–orbit coupling."], "caution": "The crystal's structure or ground state is in some doubt; see the notes after the results.", "structure": {"cell": {"a": 9.513, "b": 9.976, "c": 9.538, "beta": 103.91}, "sites": [["Rb", "8f", 0.2095, 0.0521, 0.4894], ["K", "4e", 0, 0.6553, 0.25], ["Bi", "8f", 0.102, 0.2825, 0.1536]], "relaxed_in": "r²SCAN+rVV10", "starting_structure": "a calculated one, made by putting other elements into a structure from the Materials Project or the Crystallography Open Database and relaxing it with the learned potential PET-OMat"}, "values": {"mean_charges_e": {"Rb": 0.7, "K": 0.74, "Bi": -1.07}, "mean_basin_volumes_Å3": {"Rb": 32.5, "K": 26.3, "Bi": 63.4}}, "ground_state": {"method": "r²SCAN+rVV10", "program": "our DFT code", "energy_above_hull_meV_per_atom": 44, "magnetic_order": "ferromagnetic", "kind_of_order_is_decided_in_this_method": false}, "notes_on_the_results": {"notes": ["The remaining notes are on the crystal's structure and ground state.", "The magnetic order is undecided, since a rougher run with opposed spins, which are slight within the atomic spheres, ended near or below parallel spins and wasn't followed up. DFT often gives a metal weak moments that the real one lacks, so this one's may not be real.", "The moments vanish in a run with spin–orbit coupling, so the magnetic order that is given may exist only without it."]}, "run_times": {"this_property": ["Our DFT code, r²SCAN+rVV10 single point with Bader charges (10 atoms, 245 k-points, spin-polarised): 1.9 min on 16 vCPUs (Intel Xeon)."]}}